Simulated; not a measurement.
{"formula": "Y2Pd4ZnSn3", "space_group": "P-4m2", "property": "electric field gradients and quadrupole couplings", "method": {"name": "r²SCAN", "program": "our DFT code", "known_error": "In our tests on 74 crystals, 83 quadrupole couplings of various elements lay typically 10% from the measured ones, and within 25% four times in five, though small ones can be far off."}, "notes": ["The gradients are for atoms at rest. Vzz is the tensor's principal value of largest size. A coupling is the size of eQVzz/h, for the isotope's tabulated quadrupole moment Q (Stone, IAEA, INDC(NDS)-0833, 2021). A site's number counts its element's sites in the structure's order.", "Spin–orbit coupling is left out, which can move the gradients at and beside Sn. In our tests it moved some heavy elements' by next to nothing, and Bi's in Bi₂Se₃ by over half."], "caution": "Some of these results are doubtful; see the notes after them.", "values": {"sites": {"Y": {"Vzz_1e21_V_per_m2": 3.57, "asymmetry": 0.32}, "Pd1": {"Vzz_1e21_V_per_m2": 1.02, "asymmetry": 0.0, "isotope": "105Pd", "quadrupole_coupling_size_MHz": 16.2, "highest_NQR_line_MHz": 4.87}, "Pd2": {"Vzz_1e21_V_per_m2": 1.51, "asymmetry": 0.0, "isotope": "105Pd", "quadrupole_coupling_size_MHz": 24.1, "highest_NQR_line_MHz": 7.24}, "Pd3": {"Vzz_1e21_V_per_m2": -3.54, "asymmetry": 0.41, "isotope": "105Pd", "quadrupole_coupling_size_MHz": 56.4, "highest_NQR_line_MHz": 16.4}, "Zn": {"Vzz_1e21_V_per_m2": -1.09, "asymmetry": 0.0, "Vzz_axis": "along c", "isotope": "67Zn", "quadrupole_coupling_size_MHz": 3.21, "highest_NQR_line_MHz": 0.963}, "Sn1": {"Vzz_1e21_V_per_m2": -3.19, "asymmetry": 0.0}, "Sn2": {"Vzz_1e21_V_per_m2": -2.61, "asymmetry": 0.76}}}, "structure": {"cell": {"a": 4.323, "c": 11.07}, "sites": [["Y", "2g", 0, 0.5, 0.2602], ["Pd", "1a", 0, 0, 0], ["Pd", "1b", 0.5, 0.5, 0], ["Pd", "2g", 0, 0.5, 0.6328], ["Zn", "1c", 0.5, 0.5, 0.5], ["Sn", "1d", 0, 0, 0.5], ["Sn", "2g", 0, 0.5, 0.8635]], "relaxed_in": "r²SCAN", "starting_structure": "a guess, made by putting other elements into a known structure and scaling its cell"}, "ground_state": {"method": "r²SCAN", "program": "our DFT code", "energy_above_hull_meV_per_atom": 86, "magnetic_order": "none"}, "notes_on_the_results": {"notes": ["The gradient at Pd1, Pd2 and Pd3 is what is left of large parts that cancel. In our repeats of gradients over 0.3 × 10²¹ V/m² that passed our other checks, our DFT code's and VASP's sizes differed by over a quarter at 3 of 36 sites of Pd and 12 of 55 of Pt.", "At Y, Pd1, Pd2, Pd3, Sn1 and Sn2, a coarser mesh of k-points may change the gradient by up to a quarter, or by 0.04 × 10²¹ V/m² where it is small."]}, "run_times": {"this_property": ["Our DFT code, r²SCAN single point with electric field gradients, 2 runs (10 atoms): 17 s (968 k-points) and 28 s (1,960 k-points) on 16 vCPUs (AMD EPYC)."]}}